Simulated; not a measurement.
{"formula": "Ba3AlP3", "space_group": "Cmce", "property": "Seebeck coefficient against doping and temperature", "of": {"carriers": "holes"}, "method": {"name": "Boltzmann equation at a constant relaxation time, on r²SCAN's bands with spin–orbit coupling and without rVV10", "program": "The DFT code and BoltzTraP2 26.3.1", "known_error": "In our tests on 18 doped crystals with gaps under 1 eV in r²SCAN, it missed 76 measured coefficients by 24 μV/K in the median, and nine in ten by under 100. Our checks add no k-points between the lines that a note describes, so a value can occasionally be off by several times what they show, above all where many bands cross near an edge, as in a supercell."}, "notes": ["Each mass is that of one parabolic band with as many holes and the same conductivity or Seebeck coefficient. Those are of the holes alone, and count the undoped crystal's own among them.", "The values without an axis are for grains of all orientations side by side.", "While one sign of carrier conducts, the coefficient depends on how the relaxation time changes with energy, and not on its length. The second set of values has scattering in proportion to the density of states, which in doped crystals missed measurements by more, nearly always falling short, and sometimes had the wrong sign.", "The highest power factor is sought among the dopings of 10¹⁷ to 10²¹ per cm³ that give the coefficient the carriers' own sign, and leave the Fermi level within 0.5 eV of the gap.", "Doping only moves the Fermi level in the static crystal's bands, which is crude at 10²¹ per cm³. Phonon drag and polarons are left out, and whether the crystal can be so doped or so heated isn't calculated."], "caution": "Some of these results are doubtful; see the notes after them.", "values": {"net_doping_per_cm3": [1e+18, 1e+19, 1e+20, 1e+21], "seebeck_coefficient_microvolt_per_K": {"300 K": [583, 386, 197, 60], "600 K": [674, 477, 282, 110], "900 K": [290, 520, 333, 148]}, "seebeck_coefficient_with_scattering_by_density_of_states_microvolt_per_K": {"300 K": [514, 318, 138, 15], "600 K": [608, 412, 219, 53], "900 K": [-208, 431, 271, 90]}, "seebeck_coefficient_by_axis_microvolt_per_K": {"a": {"300 K": [565, 368, 182, 55], "600 K": [667, 471, 278, 119], "900 K": [-53, 530, 362, 198]}, "b": {"300 K": [589, 391, 203, 59], "600 K": [673, 475, 279, 96], "900 K": [422, 512, 320, 127]}, "c": {"300 K": [579, 382, 192, 62], "600 K": [678, 480, 286, 128], "900 K": [220, 530, 346, 167]}}, "conductivity_over_relaxation_time_1e18_per_ohm_m_s": {"300 K": [0.026, 0.26, 2.5, 16], "600 K": [0.019, 0.19, 1.9, 14], "900 K": [0.025, 0.14, 1.4, 11]}, "conductivity_over_relaxation_time_by_axis_1e18_per_ohm_m_s": {"a": {"300 K": [0.0053, 0.052, 0.47, 2.8], "600 K": [0.0035, 0.035, 0.33, 2.4], "900 K": [0.0075, 0.027, 0.26, 2.2]}, "b": {"300 K": [0.043, 0.43, 4.2, 30], "600 K": [0.033, 0.33, 3.2, 24], "900 K": [0.036, 0.24, 2.3, 18]}, "c": {"300 K": [0.03, 0.3, 2.8, 17], "600 K": [0.022, 0.21, 2.1, 16], "900 K": [0.032, 0.17, 1.6, 14]}}, "undoped_seebeck_coefficient_microvolt_per_K": {"600 K": -200, "900 K": -189}, "undoped_seebeck_coefficient_with_scattering_by_density_of_states_microvolt_per_K": {"600 K": -658, "900 K": -474}, "undoped_seebeck_coefficient_by_axis_microvolt_per_K": {"a": {"600 K": -630, "900 K": -427}, "b": {"600 K": 148, "900 K": -16}, "c": {"600 K": -340, "900 K": -258}}, "undoped_conductivity_over_relaxation_time_1e18_per_ohm_m_s": {"600 K": 0.00066, "900 K": 0.024}, "undoped_conductivity_over_relaxation_time_by_axis_1e18_per_ohm_m_s": {"a": {"600 K": 0.00031, "900 K": 0.011}, "b": {"600 K": 0.00076, "900 K": 0.028}, "c": {"600 K": 0.00092, "900 K": 0.034}}, "undoped_carriers_of_each_sign_per_cm3": {"600 K": 1.3e+16, "900 K": 5.6e+17}, "fermi_level_below_the_valence_band_top_eV": {"300 K": [-0.11, -0.05, 0.02, 0.14], "600 K": [-0.28, -0.16, -0.04, 0.12], "900 K": [-0.47, -0.31, -0.13, 0.08]}, "conductivity_mass_in_electron_masses": {"300 K": [1.1, 1.1, 1.1, 1.7], "600 K": [1.5, 1.5, 1.5, 2.0], "900 K": [2.0, 2.0, 2.0, 2.5]}, "seebeck_mass_in_electron_masses": {"300 K": [2.0, 2.0, 2.0, 2.0], "600 K": [2.0, 2.0, 2.0, 2.0], "900 K": [2.0, 2.0, 2.0, 2.0]}, "highest_power_factor_over_relaxation_time_1e10_W_per_m_K2_s": {"300 K": 10, "600 K": 20, "900 K": 26}, "doping_at_that_power_factor_per_cm3": {"300 K": 2e+20, "600 K": 4e+20, "900 K": 7e+20}, "seebeck_coefficient_at_that_power_factor_microvolt_per_K": {"300 K": 158, "600 K": 170, "900 K": 180}, "gap_of_these_bands_eV": 0.94}, "structure": {"cell": {"a": 19.324, "b": 6.753, "c": 12.98}, "sites": [["Ba", "8f", 0, 0.1619, 0.1561], ["Ba", "16g", 0.1759, 0.1831, 0.8699], ["Al", "8d", 0.4183, 0, 0], ["P", "8f", 0, 0.2032, 0.4081], ["P", "16g", 0.155, 0.1849, 0.6172]], "relaxed_in": "r²SCAN+rVV10", "starting_structure": "a measured one from the Crystallography Open Database"}, "ground_state": {"method": "r²SCAN+rVV10", "program": "dft", "energy_above_hull_meV_per_atom": 0, "magnetic_order": "none"}, "notes_on_the_results": {"notes": ["The undoped crystal's own electrons and holes change the coefficient by 10 μV/K or more up to 10¹⁸ per cm³ at 900 K, and the second set's often at heavier doping and lower temperature too. Those values hang on the gap, and on giving electrons and holes the same relaxation time. r²SCAN usually makes a gap too narrow. HSE06 gives these bands a gap of 1.31 eV.", "The bands have a gap of 0.94 eV, against a gap of 0.95 eV without spin–orbit coupling.", "The sums count the calculated bands' states within 1.2 eV of the band edges, with BoltzTraP2's limit on the Fermi function's argument (fd._FD_XMAX) set to 60. For the second set, our script finds the mean squared velocity at each energy in bins of 0.005 meV, on up to eight randomly shifted k-meshes.", "BoltzTraP2 interpolated the bands from 450 k-points that symmetry leaves distinct, and misses further points near the edges by about 1 meV. The crystal's lattice planes lie up to 13.0 Å apart, so each k-point near a band edge was put on a line of 16 across the zone, at right angles to those planes. As a check, the sums were repeated with lines of half as many, and with a Fourier series that is smoother from one line to the next, each time with other random shifts. That changes the given tables of Seebeck coefficients and conductivities by 4% or less, with a coefficient's size taken as at least 86 μV/K and at most 500.", "The undoped values hang on the gap, and the coefficient above all on the assumption that electrons and holes have the same relaxation time. At 600 K they hold only for a perfect crystal, since a real one's defects can outnumber so few carriers. At 300 K so few carriers cross the gap that they aren't given.", "The remaining notes are on the crystal's structure and ground state.", "At its size, the gap in r²SCAN+rVV10 is typically 20 to 40% too narrow, by our tests, and can be under half the real one."]}, "run_times": {"this_property": ["r²SCAN single point (28 atoms, 12 k-points): 23 s on 4 vCPUs (Intel Xeon).", "r²SCAN single point (28 atoms, 48 k-points): 13 s on 16 vCPUs (AMD EPYC).", "r²SCAN single point with band energies, 2 runs (28 atoms, 45 k-points): 12 s (bands at 8 k-points) and 23 s (bands at 49 k-points) on 16 vCPUs (AMD EPYC).", "r²SCAN+SOC single point with band energies, 3 runs (28 atoms, 45 k-points): from 51 s (bands at 17 k-points) to 1.8 min (bands at 61 k-points) on 16 vCPUs (AMD EPYC), summing to 4.0 min.", "r²SCAN+SOC single point with band energies, 2 runs (28 atoms, 45 k-points): 5.4 min (bands at 178 k-points) and 7.5 min (bands at 177 k-points) on 16 vCPUs (Intel Xeon).", "BoltzTraP2, band interpolation and Boltzmann transport, 3 runs (28 atoms, 23 bands): from 8 s (235 irreducible k-points) to 13 s (450 irreducible k-points) on 4 vCPUs (Intel Xeon), summing to 32 s.", "Together these used 4.8 vCPU-hours."]}}